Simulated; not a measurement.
{"formula": "YRh4Sn", "space_group": "F-43m", "property": "relaxed structure and formation energy", "method": {"name": "r²SCAN", "program": "dft", "known_error": "On alloys and other crystals with few anions or none in our tests, it missed measured formation enthalpies by 0.05 eV per atom and volumes by 1.5% on average. Its competing phases and elements may have used any of our builds. Put on one zero, their energies agreed within 0.13 meV per atom in nine of ten, but about one magnetic run in fifty ended in another state."}, "notes": ["A learned potential took the relaxation's first steps, and DFT finished it. No distortion of lower symmetry was looked for, except any that an order of spins or orbitals brings, so the crystal may be unstable against one.", "The values with spin–orbit coupling rest on a further run, with no atom moved. All the others leave it out.", "The hull is built from a list of measured and predicted phases of these elements, in the same method. Most of those were relaxed by a learned potential and then loosely by DFT, which in a few left the potential's cell as it was.", "In our tests the cohesive energies of 22 transition metals missed by 0.4 eV per atom on average, and a compound carries its elements' errors in proportion.", "The states at the Fermi level are averaged over about 0.1 eV.", "The formation energy is relative to hcp Y (ferromagnetic in r²SCAN, unlike the real metal; the moments lower that metal by about 40 meV per Y atom), fcc Rh and grey Sn.", "Our list of phases has no other structure of this formula, so none was compared.", "r²SCAN puts grey tin, the reference for Sn, about 0.1 eV per atom too far below white tin, the metal (against the real difference in Mehl et al., arXiv:2010.07168). So a metal's formation energy can be about 0.1 eV too high for each Sn atom, as our fit to measured intermetallics also finds, with a wide scatter. That changes its energy above the hull only where elemental Sn is a competing phase."], "values": {"formation_energy_eV_per_atom": -0.491, "energy_above_hull_meV_per_atom": 92, "cohesive_energy_eV_per_atom": 5.35, "band_gap_eV": 0.0, "states_at_fermi_level_per_eV_per_atom": 0.78, "unenhanced_sommerfeld_coefficient_mJ_per_K2_per_mol_of_atoms": 1.85, "density_g_per_cm3": 10.08, "volume_Å3_per_atom": 17.0, "magnetic_order": "none", "formation_energy_with_spin_orbit_eV_per_atom": -0.488, "band_gap_with_spin_orbit_eV": 0.0, "states_at_fermi_level_with_spin_orbit_per_eV_per_atom": 0.81, "dimensions_of_bonding": 3, "is_polar": false, "nearest_neighbours_Å": {"Rh–Rh": 2.6, "Rh–Sn": 3.07, "Y–Rh": 3.08}, "neighbours": {"Y": "12 Rh at 3.08 Å and 4 Sn at 3.21 Å", "Rh": "6 Rh (3 at 2.60 and 3 at 2.65 Å), 3 Sn at 3.07 Å and 3 Y at 3.08 Å [icosahedron]", "Sn": "12 Rh at 3.07 Å and 4 Y at 3.21 Å"}, "lowest_mixture_of_other_formulas": [{"formula": "YRh4Sn2", "space_group": "Pnma", "share_of_atoms": 0.467, "formation_energy_eV_per_atom": -0.653, "structure_is_by_analogy": true}, {"formula": "YRh3", "space_group": "P6_3/mmc", "share_of_atoms": 0.4, "formation_energy_eV_per_atom": -0.598, "structure_is_from": "the Materials Project"}, {"formula": "Rh3Sn", "space_group": "I4/mmm", "share_of_atoms": 0.133, "formation_energy_eV_per_atom": -0.289, "structure_is_from": "our own calculations"}], "energy_above_that_mixture_meV_per_atom": 92}, "structure": {"cell": {"a": 7.417}, "sites": [["Y", "4a", 0, 0, 0], ["Rh", "16e", 0.6239, 0.6239, 0.6239], ["Sn", "4c", 0.25, 0.25, 0.25]], "relaxed_in": "r²SCAN", "before_relaxation": {"source": "a calculated one from the Alexandria database", "space_group": "F-43m", "cell": {"a": 7.485}, "sites": [["Y", "4a", 0, 0, 0], ["Rh", "16e", 0.6241, 0.6241, 0.6241], ["Sn", "4c", 0.25, 0.25, 0.25]]}}, "notes_on_the_results": {"notes": ["No lower state came from starting with parallel or opposed spins."]}, "run_times": {"relaxation_and_ground_state": ["The learned potential PET-MAD, first guess at the structure, which DFT may not use (6 atoms): 13 s on 4 vCPUs (AMD EPYC).", "r²SCAN single point, 17 runs: from 5 s (6 atoms, 7×7×7 k-mesh, light settings) to 31 s (12 atoms, 256 k-points, spin-polarised, light settings) on 4 vCPUs (AMD EPYC), summing to 3.9 min.", "r²SCAN single point, 2 runs (12 atoms, 216 k-points, spin-polarised, light settings): 13 to 17 s each on 16 vCPUs (AMD EPYC).", "r²SCAN relaxation (6 atoms, 7×7×7 k-mesh, 4 steps): 11 s on 4 vCPUs (AMD EPYC).", "r²SCAN single point with band energies (6 atoms, 432 k-points, bands at 83 k-points): 11 s on 4 vCPUs (AMD EPYC).", "r²SCAN single point with density of states (6 atoms, 6×6×6 k-mesh, 12×12×12 k-mesh for the density of states): 11 s on 4 vCPUs (AMD EPYC).", "r²SCAN+SOC single point with density of states (6 atoms, 6×6×6 k-mesh, 12×12×12 k-mesh for the density of states): 10 s on 16 vCPUs (AMD EPYC).", "Together these used 29 vCPU-minutes."]}}